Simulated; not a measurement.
{"material": "amorphous MgSiO₃ on 4H-SiC", "family": "amorphous insulators on GaN and silicon carbide", "design": {"channel": "4H-SiC", "host": "Si", "guest": "Mg", "share": 0.5, "nitrogen": 0}, "what": "one periodic stack of amorphous MgSiO₃ and 4H-SiC(0001), with two interfaces", "formula": "Mg23C120H24O81Si143", "method": "Quenched from the melt with the learned potential PET-MAD, and partly relaxed in r²SCAN with the channel's inner planes held. The barriers use this stack's line-up, HSE06 edges for the channel, and dielectric-dependent PBE0 edges for the vibrating glass. The channel is two mirrored halves, whose backs are capped with hydrogen and face each other across a gap.", "check_against_measurements": {"summary": "Barriers for holes were compared with 18 photoemission values from three groups, mostly of simple oxides on GaN. A change of insulator within one group's values was 0.63 eV off, against 1.03 eV for predicting no change, but among the metal oxides alone it was hardly better than predicting no change. Barriers for electrons failed the same check (1.6 eV off, no better than no change), and oxynitrides, the interface's own dipole and the other properties are unchecked.", "properties": {"barrier for holes": {"bar": "missed, with an error in a change of 0.63 eV, where 0.5 was allowed and predicting no change gives 1.03", "least_change_taken_as_resolved": "0.65 eV"}}, "failed": {"barrier for electrons": "an error in a change of 1.63 eV, against a bar of 0.50 and 1.60 for predicting no change"}}, "caveats": ["The hybrid's gaps of these glasses can miss those of real films by about 2 eV either way. Silica's is 9.9 eV against a measured 8.9 (Afanas'ev and Stesmans, 2000), and MgO's barriers on GaN are 2.3 eV for holes and 0.1 for electrons, against a measured 1.2 and 2.8 (Supardan and colleagues, 2019)."], "caution": "Some of these results are doubtful; see the notes after them.", "against_photoemission": "This very pair wasn't compared. In the check's SiO₂ on 4H-SiC, the insulator's conduction edge over the channel's valence edge is 0.13 eV above one group's measured value, and the barrier for holes is 0.88 eV above one group's measured value. This design may miss by another amount.", "quench_ps": 13.8, "barriers_ev": {"electrons": 2.656, "holes": 2.067}, "r2scan_gap_at_one_k_point_ev": 1.871, "largest_force_left_ev_angstrom": 0.134, "structure_from_learned_potential": {"lattice_angstrom": [[9.228, 5.328, 0.0], [-9.228, 5.328, 0.0], [0.0, 0.0, 45.649]], "sites_fractional": [["Si", 0.996, 0.5006, 0.5995], ["Si", 0.1641, 0.8394, 0.5995], ["Si", 0.9991, 0.0025, 0.5991], ["Si", 0.1648, 0.3344, 0.6005], ["Si", 0.336, 0.6674, 0.599], ["Si", 0.3298, 0.1675, 0.599], ["Si", 0.4964, 0.4987, 0.5993], ["Si", 0.6707, 0.8392, 0.5991], ["Si", 0.4942, 0.9941, 0.6009], ["Si", 0.6659, 0.3343, 0.6004], ["Si", 0.832, 0.6652, 0.598], ["Si", 0.8341, 0.1675, 0.6031], ["C", 0.1654, 0.6692, 0.5879], ["C", 0.333, 0.0018, 0.5862], ["C", 0.1654, 0.1687, 0.5855], ["C", 0.3311, 0.4993, 0.5859], ["C", 0.5011, 0.8345, 0.5856], ["C", 0.4989, 0.3324, 0.5868], ["C", 0.6655, 0.667, 0.5865], ["C", 0.8354, 0.0056, 0.5862], ["C", 0.6643, 0.1648, 0.589], ["C", 0.8311, 0.499, 0.5853], ["C", 0.9962, 0.8332, 0.5857], ["C", 0.9977, 0.3346, 0.5874], ["Si", 0.1663, 0.6671, 0.5454], ["Si", 0.3336, 0.0004, 0.5449], ["Si", 0.1663, 0.1672, 0.5447], ["Si", 0.3328, 0.4997, 0.5448], ["Si", 0.5004, 0.8338, 0.5447], ["Si", 0.4998, 0.3328, 0.5451], ["Si", 0.6663, 0.6668, 0.5449], ["Si", 0.8339, 0.0017, 0.5451], ["Si", 0.6662, 0.166, 0.546], ["Si", 0.8329, 0.4995, 0.5444], ["Si", 0.9992, 0.8333, 0.5445], ["Si", 0.9992, 0.333, 0.5455], ["C", 0.1667, 0.5, 0.5315], ["C", 0.3333, 0.8333, 0.5315], ["C", 0.1667, 1.0, 0.5315], ["C", 0.3333, 0.3333, 0.5315], ["C", 0.5, 0.6667, 0.5315], ["C", 0.5, 0.1667, 0.5315], ["C", 0.6667, 0.5, 0.5315], ["C", 0.8333, 0.8333, 0.5315], ["C", 0.6667, 1.0, 0.5315], ["C", 0.8333, 0.3333, 0.5315], ["C", 0.0, 0.6667, 0.5315], ["C", 0.0, 0.1667, 0.5315], ["Si", 0.1667, 0.5, 0.49], ["Si", 0.3333, 0.8333, 0.49], ["Si", 0.1667, 1.0, 0.49], ["Si", 0.3333, 0.3333, 0.49], ["Si", 0.5, 0.6667, 0.49], ["Si", 0.5, 0.1667, 0.49], ["Si", 0.6667, 0.5, 0.49], ["Si", 0.8333, 0.8333, 0.49], ["Si", 0.6667, 1.0, 0.49], ["Si", 0.8333, 0.3333, 0.49], ["Si", 0.0, 0.6667, 0.49], ["Si", 0.0, 0.1667, 0.49], ["C", 0.1667, 0.6667, 0.4762], ["C", 0.3333, 0.0, 0.4762], ["C", 0.1667, 0.1667, 0.4762], ["C", 0.3333, 0.5, 0.4762], ["C", 0.5, 0.8333, 0.4762], ["C", 0.5, 0.3333, 0.4762], ["C", 0.6667, 0.6667, 0.4762], ["C", 0.8333, 0.0, 0.4762], ["C", 0.6667, 0.1667, 0.4762], ["C", 0.8333, 0.5, 0.4762], ["C", 0.0, 0.8333, 0.4762], ["C", 0.0, 0.3333, 0.4762], ["Si", 0.1667, 0.6667, 0.4348], ["Si", 0.3333, 0.0, 0.4348], ["Si", 0.1667, 0.1667, 0.4348], ["Si", 0.3333, 0.5, 0.4348], ["Si", 0.5, 0.8333, 0.4348], ["Si", 0.5, 0.3333, 0.4348], ["Si", 0.6667, 0.6667, 0.4348], ["Si", 0.8333, 0.0, 0.4348], ["Si", 0.6667, 0.1667, 0.4348], ["Si", 0.8333, 0.5, 0.4348], ["Si", 0.0, 0.8333, 0.4348], ["Si", 0.0, 0.3333, 0.4348], ["C", 1.0, 0.5, 0.4212], ["C", 0.1667, 0.8333, 0.4212], ["C", 0.0, 0.0, 0.4212], ["C", 0.1667, 0.3333, 0.4212], ["C", 0.3333, 0.6667, 0.4212], ["C", 0.3333, 0.1667, 0.4212], ["C", 0.5, 0.5, 0.4212], ["C", 0.6667, 0.8333, 0.4212], ["C", 0.5, 1.0, 0.4212], ["C", 0.6667, 0.3333, 0.4212], ["C", 0.8333, 0.6667, 0.4212], ["C", 0.8333, 0.1667, 0.4212], ["Si", 1.0, 0.5, 0.3797], ["Si", 0.1667, 0.8333, 0.3797], ["Si", 0.0, 0.0, 0.3797], ["Si", 0.1667, 0.3333, 0.3797], ["Si", 0.3333, 0.6667, 0.3797], ["Si", 0.3333, 0.1667, 0.3797], ["Si", 0.5, 0.5, 0.3797], ["Si", 0.6667, 0.8333, 0.3797], ["Si", 0.5, 1.0, 0.3797], ["Si", 0.6667, 0.3333, 0.3797], ["Si", 0.8333, 0.6667, 0.3797], ["Si", 0.8333, 0.1667, 0.3797], ["C", 0.1667, 0.6667, 0.3659], ["C", 0.3333, 0.0, 0.3659], ["C", 0.1667, 0.1667, 0.3659], ["C", 0.3333, 0.5, 0.3659], ["C", 0.5, 0.8333, 0.3659], ["C", 0.5, 0.3333, 0.3659], ["C", 0.6667, 0.6667, 0.3659], ["C", 0.8333, 0.0, 0.3659], ["C", 0.6667, 0.1667, 0.3659], ["C", 0.8333, 0.5, 0.3659], ["C", 0.0, 0.8333, 0.3659], ["C", 0.0, 0.3333, 0.3659], ["H", 0.1667, 0.6667, 0.3424], ["H", 0.3333, 0.0, 0.3424], ["H", 0.1667, 0.1667, 0.3424], ["H", 0.3333, 0.5, 0.3424], ["H", 0.5, 0.8333, 0.3424], ["H", 0.5, 0.3333, 0.3424], ["H", 0.6667, 0.6667, 0.3424], ["H", 0.8333, 0.0, 0.3424], ["H", 0.6667, 0.1667, 0.3424], ["H", 0.8333, 0.5, 0.3424], ["H", 0.0, 0.8333, 0.3424], ["H", 0.0, 0.3333, 0.3424], ["Si", 0.003, 0.4988, 0.9982], ["Si", 0.1652, 0.834, 0.0014], ["Si", 0.9994, 0.9988, 0.9993], ["Si", 0.1661, 0.3273, 0.9993], ["Si", 0.3319, 0.6699, 0.0001], ["Si", 0.3369, 0.1703, 0.9994], ["Si", 0.4997, 0.5082, 0.9998], ["Si", 0.6709, 0.8381, 0.9994], ["Si", 0.4986, 0.9979, 0.0009], ["Si", 0.6627, 0.3343, 0.0002], ["Si", 0.8336, 0.6675, 0.9994], ["Si", 0.833, 0.1715, 0.9994], ["C", 0.1652, 0.6665, 0.014], ["C", 0.3339, 0.0023, 0.0137], ["C", 0.1686, 0.1642, 0.0134], ["C", 0.3302, 0.5015, 0.0129], ["C", 0.5008, 0.8329, 0.0137], ["C", 0.4994, 0.3386, 0.0134], ["C", 0.6686, 0.6699, 0.0135], ["C", 0.8352, 0.0048, 0.0136], ["C", 0.6636, 0.1673, 0.0134], ["C", 0.8343, 0.4988, 0.0122], ["C", 0.9991, 0.8327, 0.0139], ["C", 0.0017, 0.3341, 0.0132], ["Si", 0.166, 0.666, 0.0553], ["Si", 0.3333, 0.0008, 0.0553], ["Si", 0.1669, 0.166, 0.0549], ["Si", 0.3326, 0.5005, 0.0549], ["Si", 0.5002, 0.833, 0.0553], ["Si", 0.4997, 0.3344, 0.0551], ["Si", 0.6671, 0.6674, 0.055], ["Si", 0.8339, 0.0011, 0.0549], ["Si", 0.6661, 0.1666, 0.0552], ["Si", 0.8338, 0.4998, 0.0546], ["Si", 0.9996, 0.8332, 0.0552], ["Si", 0.0004, 0.3335, 0.0548], ["C", 0.1667, 0.5, 0.0688], ["C", 0.3333, 0.8333, 0.0688], ["C", 0.1667, 1.0, 0.0688], ["C", 0.3333, 0.3333, 0.0688], ["C", 0.5, 0.6667, 0.0688], ["C", 0.5, 0.1667, 0.0688], ["C", 0.6667, 0.5, 0.0688], ["C", 0.8333, 0.8333, 0.0688], ["C", 0.6667, 1.0, 0.0688], ["C", 0.8333, 0.3333, 0.0688], ["C", 0.0, 0.6667, 0.0688], ["C", 0.0, 0.1667, 0.0688], ["Si", 0.1667, 0.5, 0.1103], ["Si", 0.3333, 0.8333, 0.1103], ["Si", 0.1667, 1.0, 0.1103], ["Si", 0.3333, 0.3333, 0.1103], ["Si", 0.5, 0.6667, 0.1103], ["Si", 0.5, 0.1667, 0.1103], ["Si", 0.6667, 0.5, 0.1103], ["Si", 0.8333, 0.8333, 0.1103], ["Si", 0.6667, 1.0, 0.1103], ["Si", 0.8333, 0.3333, 0.1103], ["Si", 0.0, 0.6667, 0.1103], ["Si", 0.0, 0.1667, 0.1103], ["C", 0.1667, 0.6667, 0.1241], ["C", 0.3333, 0.0, 0.1241], ["C", 0.1667, 0.1667, 0.1241], ["C", 0.3333, 0.5, 0.1241], ["C", 0.5, 0.8333, 0.1241], ["C", 0.5, 0.3333, 0.1241], ["C", 0.6667, 0.6667, 0.1241], ["C", 0.8333, 0.0, 0.1241], ["C", 0.6667, 0.1667, 0.1241], ["C", 0.8333, 0.5, 0.1241], ["C", 0.0, 0.8333, 0.1241], ["C", 0.0, 0.3333, 0.1241], ["Si", 0.1667, 0.6667, 0.1655], ["Si", 0.3333, 0.0, 0.1655], ["Si", 0.1667, 0.1667, 0.1655], ["Si", 0.3333, 0.5, 0.1655], ["Si", 0.5, 0.8333, 0.1655], ["Si", 0.5, 0.3333, 0.1655], ["Si", 0.6667, 0.6667, 0.1655], ["Si", 0.8333, 0.0, 0.1655], ["Si", 0.6667, 0.1667, 0.1655], ["Si", 0.8333, 0.5, 0.1655], ["Si", 0.0, 0.8333, 0.1655], ["Si", 0.0, 0.3333, 0.1655], ["C", 1.0, 0.5, 0.1791], ["C", 0.1667, 0.8333, 0.1791], ["C", 0.0, 0.0, 0.1791], ["C", 0.1667, 0.3333, 0.1791], ["C", 0.3333, 0.6667, 0.1791], ["C", 0.3333, 0.1667, 0.1791], ["C", 0.5, 0.5, 0.1791], ["C", 0.6667, 0.8333, 0.1791], ["C", 0.5, 1.0, 0.1791], ["C", 0.6667, 0.3333, 0.1791], ["C", 0.8333, 0.6667, 0.1791], ["C", 0.8333, 0.1667, 0.1791], ["Si", 1.0, 0.5, 0.2206], ["Si", 0.1667, 0.8333, 0.2206], ["Si", 0.0, 0.0, 0.2206], ["Si", 0.1667, 0.3333, 0.2206], ["Si", 0.3333, 0.6667, 0.2206], ["Si", 0.3333, 0.1667, 0.2206], ["Si", 0.5, 0.5, 0.2206], ["Si", 0.6667, 0.8333, 0.2206], ["Si", 0.5, 1.0, 0.2206], ["Si", 0.6667, 0.3333, 0.2206], ["Si", 0.8333, 0.6667, 0.2206], ["Si", 0.8333, 0.1667, 0.2206], ["C", 0.1667, 0.6667, 0.2344], ["C", 0.3333, 0.0, 0.2344], ["C", 0.1667, 0.1667, 0.2344], ["C", 0.3333, 0.5, 0.2344], ["C", 0.5, 0.8333, 0.2344], ["C", 0.5, 0.3333, 0.2344], ["C", 0.6667, 0.6667, 0.2344], ["C", 0.8333, 0.0, 0.2344], ["C", 0.6667, 0.1667, 0.2344], ["C", 0.8333, 0.5, 0.2344], ["C", 0.0, 0.8333, 0.2344], ["C", 0.0, 0.3333, 0.2344], ["H", 0.1667, 0.6667, 0.2579], ["H", 0.3333, 0.0, 0.2579], ["H", 0.1667, 0.1667, 0.2579], ["H", 0.3333, 0.5, 0.2579], ["H", 0.5, 0.8333, 0.2579], ["H", 0.5, 0.3333, 0.2579], ["H", 0.6667, 0.6667, 0.2579], ["H", 0.8333, 0.0, 0.2579], ["H", 0.6667, 0.1667, 0.2579], ["H", 0.8333, 0.5, 0.2579], ["H", 0.0, 0.8333, 0.2579], ["H", 0.0, 0.3333, 0.2579], ["Si", 0.6788, 0.0277, 0.7731], ["O", 0.5384, 0.6858, 0.7958], ["O", 0.9668, 0.3218, 0.7733], ["Mg", 0.7491, 0.0167, 0.9403], ["O", 0.7566, 0.1179, 0.703], ["O", 0.6117, 0.7516, 0.7371], ["O", 0.4708, 0.4218, 0.8131], ["O", 0.4729, 0.9641, 0.6368], ["O", 0.0159, 0.6867, 0.8164], ["Si", 0.732, 0.7538, 0.7172], ["O", 0.8131, 0.4569, 0.9104], ["O", 0.2024, 0.5173, 0.8016], ["Si", 0.548, 0.9428, 0.8354], ["Si", 0.1372, 0.3851, 0.7804], ["Si", 0.2212, 0.1318, 0.7851], ["Si", 0.4925, 0.537, 0.9289], ["O", 0.2622, 0.3494, 0.8518], ["O", 0.8249, 0.6433, 0.6352], ["O", 0.8122, 0.4194, 0.7995], ["Mg", 0.6161, 0.7341, 0.8775], ["Mg", 0.1133, 0.8411, 0.7892], ["Si", 0.8433, 0.5646, 0.8183], ["Si", 0.174, 0.6537, 0.7005], ["O", 0.3888, 0.82, 0.8245], ["O", 0.7691, 0.1404, 0.9043], ["O", 0.6445, 0.3272, 0.9637], ["Si", 0.8881, 0.5821, 0.7188], ["O", 0.4638, 0.2778, 0.8606], ["O", 0.1622, 0.8722, 0.6344], ["O", 0.8386, 0.6716, 0.9638], ["O", 0.1976, 0.0396, 0.9095], ["O", 0.5547, 0.2962, 0.7237], ["O", 0.6861, 0.3598, 0.6366], ["Mg", 0.9393, 0.6079, 0.9388], ["O", 0.126, 0.9958, 0.7632], ["O", 0.8425, 0.1691, 0.639], ["O", 0.4955, 0.4951, 0.6348], ["Si", 0.327, 0.8401, 0.9509], ["O", 0.5356, 0.0783, 0.8476], ["Mg", 0.7702, 0.2878, 0.9328], ["O", 0.7456, 0.6188, 0.8004], ["O", 0.2263, 0.8913, 0.8654], ["O", 0.6885, 0.8474, 0.6342], ["O", 0.4784, 0.9743, 0.9644], ["O", 0.5253, 0.9192, 0.7573], ["O", 0.6954, 0.1889, 0.7637], ["O", 0.6378, 0.6792, 0.9169], ["Mg", 0.3699, 0.6986, 0.7922], ["O", 0.3087, 0.4338, 0.6942], ["Si", 0.1853, 0.8904, 0.8998], ["Mg", 0.3333, 0.3528, 0.6582], ["Mg", 0.0147, 0.3455, 0.6608], ["O", 0.817, 0.0379, 0.7551], ["O", 0.1684, 0.032, 0.6836], ["O", 0.1505, 0.2398, 0.7907], ["O", 0.1815, 0.832, 0.9651], ["O", 0.2544, 0.8017, 0.7711], ["Si", 0.9174, 0.1352, 0.8937], ["O", 0.8555, 0.4527, 0.7414], ["O", 0.8201, 0.1835, 0.964], ["O", 0.1678, 0.3116, 0.9642], ["Si", 0.3625, 0.8592, 0.7441], ["Si", 0.5006, 0.259, 0.9408], ["O", 0.3427, 0.5188, 0.9158], ["O", 0.0172, 0.0055, 0.6348], ["Mg", 0.3543, 0.0808, 0.8472], ["O", 0.2003, 0.0605, 0.8176], ["O", 0.996, 0.9889, 0.9641], ["Mg", 0.1959, 0.7132, 0.8429], ["Si", 0.3992, 0.8129, 0.6571], ["Mg", 0.1626, 0.4561, 0.9404], ["Si", 0.1598, 0.0099, 0.6501], ["O", 0.5434, 0.5434, 0.8654], ["O", 0.4943, 0.525, 0.9645], ["O", 0.5973, 0.8923, 0.8649], ["O", 0.5472, 0.1749, 0.9184], ["O", 0.5307, 0.4793, 0.7595], ["O", 0.2144, 0.4303, 0.748], ["Si", 0.8355, 0.3541, 0.7703], ["Mg", 0.2019, 0.4387, 0.8808], ["O", 0.013, 0.4985, 0.9617], ["O", 0.8331, 0.6898, 0.7294], ["O", 0.3231, 0.6892, 0.9629], ["O", 0.8396, 0.9266, 0.7041], ["O", 0.3067, 0.1608, 0.6356], ["Si", 0.5738, 0.5608, 0.7924], ["Mg", 0.5946, 0.1427, 0.7223], ["O", 0.6669, 0.9993, 0.8076], ["O", 0.9432, 0.1259, 0.8598], ["O", 0.0345, 0.2046, 0.7136], ["O", 0.6418, 0.6488, 0.6902], ["Mg", 0.5701, 0.0544, 0.8887], ["O", 0.3779, 0.9886, 0.7237], ["Si", 0.4583, 0.3164, 0.7472], ["O", 0.5205, 0.8281, 0.6793], ["Mg", 0.6429, 0.4248, 0.8832], ["O", 0.5036, 0.3889, 0.9208], ["O", 0.0608, 0.2773, 0.9087], ["O", 0.357, 0.1822, 0.9625], ["Mg", 0.8276, 0.8175, 0.9396], ["O", 0.1249, 0.5599, 0.871], ["O", 0.8009, 0.523, 0.852], ["Mg", 0.1052, 0.1737, 0.8363], ["Si", 0.8641, 0.0758, 0.7208], ["Si", 0.4321, 0.3999, 0.8477], ["O", 0.6816, 0.8486, 0.964], ["O", 0.8303, 0.5134, 0.6854], ["Mg", 0.2148, 0.027, 0.7233], ["O", 0.1652, 0.3374, 0.6361], ["O", 0.0308, 0.7448, 0.9069], ["O", 0.8844, 0.9911, 0.9133], ["O", 0.3136, 0.7085, 0.7238], ["Mg", 0.6573, 0.6694, 0.6508], ["Mg", 0.9542, 0.5652, 0.8806], ["Mg", 0.4613, 0.652, 0.7081], ["O", 0.3195, 0.8634, 0.9164], ["Mg", 0.1208, 0.1342, 0.9349], ["O", 0.3504, 0.6763, 0.6344], ["Mg", 0.7171, 0.9887, 0.6666], ["Si", 0.2047, 0.332, 0.7204], ["O", 0.3901, 0.2025, 0.775], ["Si", 0.8273, 0.5016, 0.6506], ["O", 0.9684, 0.4945, 0.6364], ["O", 0.0926, 0.4897, 0.6909], ["O", 0.0617, 0.6949, 0.7159], ["O", 0.2911, 0.2471, 0.7306], ["O", 0.2504, 0.7699, 0.6739]]}, "structure_after_r2scan": {"lattice_angstrom": [[9.228, 5.328, 0.0], [-9.228, 5.328, 0.0], [0.0, 0.0, 45.649]], "sites_fractional": [["Si", 0.9975, 0.4993, 0.5996], ["Si", 0.1654, 0.8374, 0.5998], ["Si", 0.0004, 0.0009, 0.5996], ["Si", 0.1662, 0.333, 0.6006], ["Si", 0.3372, 0.6658, 0.5992], ["Si", 0.3307, 0.1656, 0.5993], ["Si", 0.4974, 0.4976, 0.5999], ["Si", 0.6719, 0.8376, 0.5994], ["Si", 0.4952, 0.992, 0.6013], ["Si", 0.6666, 0.3329, 0.6008], ["Si", 0.8335, 0.6636, 0.5987], ["Si", 0.8347, 0.1663, 0.6031], ["C", 0.1667, 0.6679, 0.588], ["C", 0.3343, 0.0002, 0.5864], ["C", 0.1663, 0.1672, 0.5857], ["C", 0.3322, 0.4982, 0.586], ["C", 0.5022, 0.8331, 0.5858], ["C", 0.4997, 0.3313, 0.5871], ["C", 0.6669, 0.6657, 0.5868], ["C", 0.8365, 0.0041, 0.5864], ["C", 0.6645, 0.1634, 0.5891], ["C", 0.8322, 0.4978, 0.5855], ["C", 0.9973, 0.8317, 0.586], ["C", 0.9989, 0.3334, 0.5875], ["Si", 0.1664, 0.6669, 0.5455], ["Si", 0.3338, 0.0002, 0.5451], ["Si", 0.1664, 0.167, 0.5449], ["Si", 0.333, 0.4994, 0.545], ["Si", 0.5006, 0.8336, 0.5449], ["Si", 0.4998, 0.3325, 0.5453], ["Si", 0.6665, 0.6665, 0.5452], ["Si", 0.8342, 0.0014, 0.5453], ["Si", 0.6661, 0.1656, 0.5462], ["Si", 0.833, 0.4994, 0.5446], ["Si", 0.9992, 0.8329, 0.5449], ["Si", 0.9995, 0.3328, 0.5456], ["C", 0.1667, 0.5, 0.5315], ["C", 0.3333, 0.8333, 0.5315], ["C", 0.1667, 1.0, 0.5315], ["C", 0.3333, 0.3333, 0.5315], ["C", 0.5, 0.6667, 0.5315], ["C", 0.5, 0.1667, 0.5315], ["C", 0.6667, 0.5, 0.5315], ["C", 0.8333, 0.8333, 0.5315], ["C", 0.6667, 1.0, 0.5315], ["C", 0.8333, 0.3333, 0.5315], ["C", 0.0, 0.6667, 0.5315], ["C", 0.0, 0.1667, 0.5315], ["Si", 0.1667, 0.5, 0.49], ["Si", 0.3333, 0.8333, 0.49], ["Si", 0.1667, 1.0, 0.49], ["Si", 0.3333, 0.3333, 0.49], ["Si", 0.5, 0.6667, 0.49], ["Si", 0.5, 0.1667, 0.49], ["Si", 0.6667, 0.5, 0.49], ["Si", 0.8333, 0.8333, 0.49], ["Si", 0.6667, 1.0, 0.49], ["Si", 0.8333, 0.3333, 0.49], ["Si", 0.0, 0.6667, 0.49], ["Si", 0.0, 0.1667, 0.49], ["C", 0.1667, 0.6667, 0.4762], ["C", 0.3333, 0.0, 0.4762], ["C", 0.1667, 0.1667, 0.4762], ["C", 0.3333, 0.5, 0.4762], ["C", 0.5, 0.8333, 0.4762], ["C", 0.5, 0.3333, 0.4762], ["C", 0.6667, 0.6667, 0.4762], ["C", 0.8333, 0.0, 0.4762], ["C", 0.6667, 0.1667, 0.4762], ["C", 0.8333, 0.5, 0.4762], ["C", 0.0, 0.8333, 0.4762], ["C", 0.0, 0.3333, 0.4762], ["Si", 0.1667, 0.6667, 0.4348], ["Si", 0.3333, 0.0, 0.4348], ["Si", 0.1667, 0.1667, 0.4348], ["Si", 0.3333, 0.5, 0.4348], ["Si", 0.5, 0.8333, 0.4348], ["Si", 0.5, 0.3333, 0.4348], ["Si", 0.6667, 0.6667, 0.4348], ["Si", 0.8333, 0.0, 0.4348], ["Si", 0.6667, 0.1667, 0.4348], ["Si", 0.8333, 0.5, 0.4348], ["Si", 0.0, 0.8333, 0.4348], ["Si", 0.0, 0.3333, 0.4348], ["C", 1.0, 0.5, 0.4212], ["C", 0.1667, 0.8333, 0.4212], ["C", 0.0, 0.0, 0.4212], ["C", 0.1667, 0.3333, 0.4212], ["C", 0.3333, 0.6667, 0.4212], ["C", 0.3333, 0.1667, 0.4212], ["C", 0.5, 0.5, 0.4212], ["C", 0.6667, 0.8333, 0.4212], ["C", 0.5, 1.0, 0.4212], ["C", 0.6667, 0.3333, 0.4212], ["C", 0.8333, 0.6667, 0.4212], ["C", 0.8333, 0.1667, 0.4212], ["Si", 1.0, 0.5, 0.3797], ["Si", 0.1667, 0.8333, 0.3797], ["Si", 0.0, 0.0, 0.3797], ["Si", 0.1667, 0.3333, 0.3797], ["Si", 0.3333, 0.6667, 0.3797], ["Si", 0.3333, 0.1667, 0.3797], ["Si", 0.5, 0.5, 0.3797], ["Si", 0.6667, 0.8333, 0.3797], ["Si", 0.5, 1.0, 0.3797], ["Si", 0.6667, 0.3333, 0.3797], ["Si", 0.8333, 0.6667, 0.3797], ["Si", 0.8333, 0.1667, 0.3797], ["C", 0.1667, 0.6667, 0.3659], ["C", 0.3333, 0.0, 0.3659], ["C", 0.1667, 0.1667, 0.3659], ["C", 0.3333, 0.5, 0.3659], ["C", 0.5, 0.8333, 0.3659], ["C", 0.5, 0.3333, 0.3659], ["C", 0.6667, 0.6667, 0.3659], ["C", 0.8333, 0.0, 0.3659], ["C", 0.6667, 0.1667, 0.3659], ["C", 0.8333, 0.5, 0.3659], ["C", 0.0, 0.8333, 0.3659], ["C", 0.0, 0.3333, 0.3659], ["H", 0.1667, 0.6667, 0.3424], ["H", 0.3333, 0.0, 0.3424], ["H", 0.1667, 0.1667, 0.3424], ["H", 0.3333, 0.5, 0.3424], ["H", 0.5, 0.8333, 0.3424], ["H", 0.5, 0.3333, 0.3424], ["H", 0.6667, 0.6667, 0.3424], ["H", 0.8333, 0.0, 0.3424], ["H", 0.6667, 0.1667, 0.3424], ["H", 0.8333, 0.5, 0.3424], ["H", 0.0, 0.8333, 0.3424], ["H", 0.0, 0.3333, 0.3424], ["Si", 0.0037, 0.4983, 0.9992], ["Si", 0.1663, 0.833, 0.0017], ["Si", 0.9982, 0.0005, 0.9988], ["Si", 0.166, 0.3279, 0.9996], ["Si", 0.3336, 0.6691, 0.0015], ["Si", 0.3364, 0.167, 1.0], ["Si", 0.4989, 0.5035, 0.0], ["Si", 0.6714, 0.8368, 0.9989], ["Si", 0.4989, 0.9965, 0.0017], ["Si", 0.6619, 0.3307, 0.0003], ["Si", 0.8337, 0.665, 0.9996], ["Si", 0.8324, 0.1709, 0.0002], ["C", 0.166, 0.6663, 0.0146], ["C", 0.3338, 0.0008, 0.0144], ["C", 0.1685, 0.1635, 0.0132], ["C", 0.3313, 0.5005, 0.0134], ["C", 0.5025, 0.8322, 0.0141], ["C", 0.4991, 0.3357, 0.0136], ["C", 0.6679, 0.6676, 0.0132], ["C", 0.8348, 0.0037, 0.0137], ["C", 0.6635, 0.1659, 0.014], ["C", 0.8334, 0.4967, 0.0124], ["C", 0.9995, 0.8336, 0.0132], ["C", 0.0016, 0.3332, 0.0138], ["Si", 0.1661, 0.6659, 0.0555], ["Si", 0.3332, 0.0005, 0.0555], ["Si", 0.1666, 0.1656, 0.0548], ["Si", 0.3326, 0.5002, 0.055], ["Si", 0.5008, 0.8329, 0.0553], ["Si", 0.4998, 0.3339, 0.0551], ["Si", 0.6669, 0.6671, 0.0547], ["Si", 0.8336, 0.0006, 0.0548], ["Si", 0.666, 0.1663, 0.0553], ["Si", 0.8333, 0.4991, 0.0546], ["Si", 0.9997, 0.8337, 0.0548], ["Si", 0.0004, 0.3333, 0.0549], ["C", 0.1667, 0.5, 0.0688], ["C", 0.3333, 0.8333, 0.0688], ["C", 0.1667, 1.0, 0.0688], ["C", 0.3333, 0.3333, 0.0688], ["C", 0.5, 0.6667, 0.0688], ["C", 0.5, 0.1667, 0.0688], ["C", 0.6667, 0.5, 0.0688], ["C", 0.8333, 0.8333, 0.0688], ["C", 0.6667, 1.0, 0.0688], ["C", 0.8333, 0.3333, 0.0688], ["C", 0.0, 0.6667, 0.0688], ["C", 0.0, 0.1667, 0.0688], ["Si", 0.1667, 0.5, 0.1103], ["Si", 0.3333, 0.8333, 0.1103], ["Si", 0.1667, 1.0, 0.1103], ["Si", 0.3333, 0.3333, 0.1103], ["Si", 0.5, 0.6667, 0.1103], ["Si", 0.5, 0.1667, 0.1103], ["Si", 0.6667, 0.5, 0.1103], ["Si", 0.8333, 0.8333, 0.1103], ["Si", 0.6667, 1.0, 0.1103], ["Si", 0.8333, 0.3333, 0.1103], ["Si", 0.0, 0.6667, 0.1103], ["Si", 0.0, 0.1667, 0.1103], ["C", 0.1667, 0.6667, 0.1241], ["C", 0.3333, 0.0, 0.1241], ["C", 0.1667, 0.1667, 0.1241], ["C", 0.3333, 0.5, 0.1241], ["C", 0.5, 0.8333, 0.1241], ["C", 0.5, 0.3333, 0.1241], ["C", 0.6667, 0.6667, 0.1241], ["C", 0.8333, 0.0, 0.1241], ["C", 0.6667, 0.1667, 0.1241], ["C", 0.8333, 0.5, 0.1241], ["C", 0.0, 0.8333, 0.1241], ["C", 0.0, 0.3333, 0.1241], ["Si", 0.1667, 0.6667, 0.1655], ["Si", 0.3333, 0.0, 0.1655], ["Si", 0.1667, 0.1667, 0.1655], ["Si", 0.3333, 0.5, 0.1655], ["Si", 0.5, 0.8333, 0.1655], ["Si", 0.5, 0.3333, 0.1655], ["Si", 0.6667, 0.6667, 0.1655], ["Si", 0.8333, 0.0, 0.1655], ["Si", 0.6667, 0.1667, 0.1655], ["Si", 0.8333, 0.5, 0.1655], ["Si", 0.0, 0.8333, 0.1655], ["Si", 0.0, 0.3333, 0.1655], ["C", 1.0, 0.5, 0.1791], ["C", 0.1667, 0.8333, 0.1791], ["C", 0.0, 0.0, 0.1791], ["C", 0.1667, 0.3333, 0.1791], ["C", 0.3333, 0.6667, 0.1791], ["C", 0.3333, 0.1667, 0.1791], ["C", 0.5, 0.5, 0.1791], ["C", 0.6667, 0.8333, 0.1791], ["C", 0.5, 1.0, 0.1791], ["C", 0.6667, 0.3333, 0.1791], ["C", 0.8333, 0.6667, 0.1791], ["C", 0.8333, 0.1667, 0.1791], ["Si", 1.0, 0.5, 0.2206], ["Si", 0.1667, 0.8333, 0.2206], ["Si", 0.0, 0.0, 0.2206], ["Si", 0.1667, 0.3333, 0.2206], ["Si", 0.3333, 0.6667, 0.2206], ["Si", 0.3333, 0.1667, 0.2206], ["Si", 0.5, 0.5, 0.2206], ["Si", 0.6667, 0.8333, 0.2206], ["Si", 0.5, 1.0, 0.2206], ["Si", 0.6667, 0.3333, 0.2206], ["Si", 0.8333, 0.6667, 0.2206], ["Si", 0.8333, 0.1667, 0.2206], ["C", 0.1667, 0.6667, 0.2344], ["C", 0.3333, 0.0, 0.2344], ["C", 0.1667, 0.1667, 0.2344], ["C", 0.3333, 0.5, 0.2344], ["C", 0.5, 0.8333, 0.2344], ["C", 0.5, 0.3333, 0.2344], ["C", 0.6667, 0.6667, 0.2344], ["C", 0.8333, 0.0, 0.2344], ["C", 0.6667, 0.1667, 0.2344], ["C", 0.8333, 0.5, 0.2344], ["C", 0.0, 0.8333, 0.2344], ["C", 0.0, 0.3333, 0.2344], ["H", 0.1667, 0.6667, 0.2579], ["H", 0.3333, 0.0, 0.2579], ["H", 0.1667, 0.1667, 0.2579], ["H", 0.3333, 0.5, 0.2579], ["H", 0.5, 0.8333, 0.2579], ["H", 0.5, 0.3333, 0.2579], ["H", 0.6667, 0.6667, 0.2579], ["H", 0.8333, 0.0, 0.2579], ["H", 0.6667, 0.1667, 0.2579], ["H", 0.8333, 0.5, 0.2579], ["H", 0.0, 0.8333, 0.2579], ["H", 0.0, 0.3333, 0.2579], ["Si", 0.6866, 0.0104, 0.7733], ["O", 0.5415, 0.666, 0.7946], ["O", 0.9769, 0.3027, 0.7746], ["Mg", 0.8329, 0.034, 0.9437], ["O", 0.7682, 0.0956, 0.7043], ["O", 0.6197, 0.7345, 0.7381], ["O", 0.4708, 0.4054, 0.8135], ["O", 0.477, 0.9599, 0.6374], ["O", 0.0241, 0.6678, 0.8181], ["Si", 0.7417, 0.736, 0.7189], ["O", 0.8072, 0.4339, 0.9113], ["O", 0.2061, 0.4853, 0.805], ["Si", 0.5487, 0.9168, 0.8365], ["Si", 0.1456, 0.3609, 0.7818], ["Si", 0.2323, 0.1092, 0.7857], ["Si", 0.4818, 0.5071, 0.929], ["O", 0.264, 0.3241, 0.8534], ["O", 0.828, 0.6406, 0.636], ["O", 0.8239, 0.405, 0.7999], ["Mg", 0.6485, 0.7277, 0.8788], ["Mg", 0.1337, 0.822, 0.7912], ["Si", 0.8506, 0.5473, 0.8189], ["Si", 0.1808, 0.6407, 0.7006], ["O", 0.3879, 0.7906, 0.8273], ["O", 0.7821, 0.1171, 0.9046], ["O", 0.6395, 0.3128, 0.964], ["Si", 0.8947, 0.5626, 0.7195], ["O", 0.4701, 0.2619, 0.8606], ["O", 0.1648, 0.868, 0.6349], ["O", 0.84, 0.6646, 0.9642], ["O", 0.2023, 0.0165, 0.9115], ["O", 0.5649, 0.2697, 0.7252], ["O", 0.6876, 0.3572, 0.637], ["Mg", 0.9283, 0.5868, 0.9391], ["O", 0.138, 0.9714, 0.7644], ["O", 0.8429, 0.1683, 0.639], ["O", 0.4973, 0.4942, 0.6354], ["Si", 0.3299, 0.8367, 0.9519], ["O", 0.5386, 0.052, 0.8499], ["Mg", 0.7631, 0.2574, 0.9313], ["O", 0.7494, 0.6001, 0.8021], ["O", 0.228, 0.8691, 0.8664], ["O", 0.6914, 0.8455, 0.6345], ["O", 0.475, 0.9721, 0.9658], ["O", 0.5431, 0.9202, 0.7527], ["O", 0.7068, 0.1739, 0.7656], ["O", 0.6282, 0.6435, 0.9176], ["Mg", 0.3671, 0.668, 0.7948], ["O", 0.318, 0.4185, 0.696], ["Si", 0.1861, 0.8678, 0.9005], ["Mg", 0.3353, 0.3479, 0.6582], ["Mg", 0.0158, 0.3402, 0.66], ["O", 0.8281, 0.0213, 0.757], ["O", 0.1728, 0.0263, 0.6839], ["O", 0.1577, 0.2139, 0.7912], ["O", 0.1859, 0.8314, 0.9657], ["O", 0.2752, 0.779, 0.773], ["Si", 0.908, 0.0826, 0.8902], ["O", 0.8691, 0.4338, 0.7416], ["O", 0.8233, 0.1814, 0.9649], ["O", 0.1677, 0.3181, 0.9644], ["Si", 0.3703, 0.839, 0.7441], ["Si", 0.4981, 0.2361, 0.9409], ["O", 0.3317, 0.4899, 0.917], ["O", 0.0197, 0.0029, 0.6354], ["Mg", 0.3625, 0.0618, 0.8489], ["O", 0.2118, 0.0386, 0.8184], ["O", 0.9902, 0.0029, 0.9629], ["Mg", 0.1996, 0.6856, 0.8466], ["Si", 0.4033, 0.8072, 0.6575], ["Mg", 0.1862, 0.4856, 0.9442], ["Si", 0.1625, 0.0059, 0.6503], ["O", 0.5479, 0.5287, 0.8658], ["O", 0.4891, 0.5079, 0.9647], ["O", 0.604, 0.8684, 0.8652], ["O", 0.547, 0.1515, 0.919], ["O", 0.5424, 0.4571, 0.7602], ["O", 0.2274, 0.4127, 0.75], ["Si", 0.8473, 0.3371, 0.7709], ["Mg", 0.1899, 0.3959, 0.8833], ["O", 0.0201, 0.5019, 0.9632], ["O", 0.8335, 0.6623, 0.7315], ["O", 0.3266, 0.6863, 0.9642], ["O", 0.8622, 0.9071, 0.7084], ["O", 0.3091, 0.1574, 0.6359], ["Si", 0.5788, 0.5415, 0.7926], ["Mg", 0.5952, 0.1094, 0.7247], ["O", 0.6585, 0.9712, 0.8072], ["O", 0.9367, 0.0879, 0.8561], ["O", 0.0462, 0.1875, 0.7164], ["O", 0.6525, 0.6391, 0.6907], ["Mg", 0.5775, 0.0218, 0.8907], ["O", 0.3696, 0.9627, 0.7244], ["Si", 0.4689, 0.2936, 0.7481], ["O", 0.5254, 0.8212, 0.6796], ["Mg", 0.6446, 0.4049, 0.8828], ["O", 0.4906, 0.3591, 0.9209], ["O", 0.0551, 0.2062, 0.9077], ["O", 0.3523, 0.17, 0.9628], ["Mg", 0.7983, 0.7816, 0.9385], ["O", 0.1235, 0.5291, 0.8751], ["O", 0.8065, 0.5033, 0.8526], ["Mg", 0.1118, 0.1491, 0.8358], ["Si", 0.8764, 0.0557, 0.7225], ["Si", 0.4359, 0.3842, 0.8482], ["O", 0.6892, 0.8499, 0.9636], ["O", 0.8367, 0.5009, 0.6857], ["Mg", 0.2122, 0.0052, 0.7233], ["O", 0.1679, 0.3347, 0.6362], ["O", 0.0336, 0.7206, 0.9076], ["O", 0.8482, 0.9226, 0.9063], ["O", 0.3202, 0.6897, 0.7236], ["Mg", 0.6598, 0.6681, 0.6514], ["Mg", 0.9531, 0.5385, 0.8819], ["Mg", 0.4714, 0.6382, 0.7087], ["O", 0.322, 0.8438, 0.9171], ["Mg", 0.1562, 0.1387, 0.9358], ["O", 0.354, 0.6724, 0.6345], ["Mg", 0.7163, 0.9903, 0.6655], ["Si", 0.2165, 0.3144, 0.7221], ["O", 0.402, 0.1822, 0.7763], ["Si", 0.8297, 0.4975, 0.6509], ["O", 0.9706, 0.4915, 0.6364], ["O", 0.1002, 0.4774, 0.6908], ["O", 0.0682, 0.6787, 0.717], ["O", 0.3017, 0.2279, 0.7321], ["O", 0.2545, 0.7612, 0.6746]]}, "definitions": "The barrier for holes is the channel's valence edge less the insulator's, and that for electrons is the insulator's conduction edge less the channel's. By our own rule, the glass's valence edge passes over one filled level for every 20 anions, which in oxides usually puts it 0.2 to 0.7 eV under the highest, and with nitrogen can put it further. Its conduction edge passes over up to as many empty levels that are spread over fewer than ten atoms.", "notes_on_the_results": {"known_limit": "Against 12 measured cases on GaN and SiC, ten of this method's conduction edges were within about 0.8 eV, as often high as low. MgO's was about 3 eV too low, and that of an oxide of Al and Ti 1.5 eV too high. So a change in the barrier for electrons between insulators was no better than predicting none. "}, "run_times": ["r²SCAN and HSE06 on the channel's crystal (8 atoms): 8 s on 16 vCPUs (Intel Xeon).", "melt, quench and vibrations of the glass with PET-MAD, 6 runs (120 atoms): 3,242 to 4,259 s each on 4 vCPUs (AMD EPYC).", "r²SCAN relaxation of the glass in the DFT code, 6 runs (120 atoms): 161 to 710 s each on 16 vCPUs (Intel Xeon).", "levels of the glass in the DFT code, once with HSE06 and twice with dielectric-dependent PBE0, 6 runs (120 atoms): 285 to 844 s each on 16 vCPUs (AMD EPYC, Intel Xeon).", "melt and quench of the insulator on the channel with PET-MAD, 10 runs (295 atoms): 718 to 3,267 s each on 16 vCPUs (AMD EPYC, Intel Xeon).", "r²SCAN relaxation of the stack in the DFT code, 10 runs (391 atoms): 131 to 776 s each on 16 vCPUs (AMD EPYC, Intel Xeon)."]}